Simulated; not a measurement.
{"fragment": "CH3CCH3", "formula": "C3H6", "face": "NiAl(100)", "about": "Part of a network of reactions for the thermal atomic layer deposition of NiAl on itself. The slab was cut from the crystal at rev-vdW-DF2's lattice (a = 2.881 Å), and is 8.6 Å thick, with its lowest 57% of atoms held and Al outermost. In rev-vdW-DF2 its surface energy is 26% above that of the lowest face that was tried, (110), at chemical potentials midway between those of the film's equilibria with its two neighbouring solids. In rev-vdW-DF2's tests of this slab with Cl, CO and an adatom, a finer k-mesh than the energies' moved an energy of adsorption by up to 0.02 eV (1.4%), a wider cell (where the site was the same) by 0.007 eV (0.4%), and more held layers by 0.03 eV (1.9%), where the percentages are of those energies' mean size.", "method": "Plane-wave PAW DFT. rev-vdW-DF2 made the structures and vibrations, from starts that learned potentials proposed, and r²SCAN+rVV10, optB88-vdW and RPBE are single points on those structures. optB88-vdW is close kin to rev-vdW-DF2, so their agreement shows little, and RPBE has no dispersion, so it binds large fragments too weakly. A star marks what is adsorbed. Each fragment is alone in its cell on a clean face, where a film that grows is crowded and rough. Energies are electronic, with no zero-point energy unless they say so. The slab is Al48Ni36, with its lowest 48 atoms held, in a cell of 1.00 nm² by 27.5 Å, with a dipole correction. Its k-mesh is 2×2 shifted for structures and 3×3 shifted for energies, which are extrapolated from a Gaussian smearing of 0.2 eV. Each energy had a search for lower electronic states. rev-vdW-DF2's also tested for a magnet, and the other methods have spin only where it found one. Free molecules and solids were relaxed in rev-vdW-DF2 too, in cells and meshes of their own, and each method has one cutoff for them and the slab. Atoms count as bonded within 1.22 times the sum of their covalent radii plus 0.1 Å, and hollows of different stacking aren't told apart. Wavenumbers are with the slab held still, so by the reduced mass the stretch of a bond to one of its atoms is too low, by up to about half where that atom is much the lighter.", "search": "The learned potential PET-MAD relaxed 112 starts, which were made by docking it at random sites. It then tried 64 changes to the lowest. Another learned potential relaxed 144 more starts. DFT relaxed 3 of the proposed structures.", "known_errors": ["Against 9 binding energies of H, O and small molecules on Ru, Rh and Ir, derived from measurements, the mean absolute error was 0.33 eV (29% of the mean size) in rev-vdW-DF2, 0.49 (43%) in r²SCAN+rVV10, 0.33 (29%) in optB88-vdW and 0.29 (25%) in RPBE. In rev-vdW-DF2, all of them were too strong. RPBE's error is mostly that of NH₃ and two alkanes, which it binds too weakly or not at all. In rev-vdW-DF2, 7 differences between them of over 0.2 eV (0.61 on average) were 25% off, and 100% had the right sign. So rev-vdW-DF2 missed our pass mark (0.2 eV and 25%, with differences under 50% off and 85% right in sign). Trends between faces are barely tested. No measured case had a halogen, a precursor or a large ligand, or was on Mo or a compound.", "A random 75 early fragments were searched again, about three times as hard and from another seed. In rev-vdW-DF2 that found a state over 0.1 eV lower (3% of a mean formation energy) in 6 of them, by at most 0.8 eV. The larger ones among them had had about 50 to 65 starts on PET-MAD, where later ones have 112."], "formation_energy_eV": {"reaction": "3 CH4(g) → CH3CCH3* + 3 H2(g)", "rev-vdW-DF2": 1.55, "r²SCAN+rVV10": 1.82, "optB88-vdW": 1.47, "RPBE": 2.47, "range": "1.00 eV, 55% of their mean size (0.35 eV without RPBE)", "signs": "agree"}, "in_rev-vdW-DF2": {"bonded": "C to 2 Al", "bonds_to_the_slab_Å": {"C5–Al(s)": [2.06, 2.06]}, "own_bonds_Å": {"C1–H2": 1.11, "C1–H3": 1.11, "C1–H4": 1.11, "C1–C5": 1.53, "C5–C6": 1.53, "C6–H7": 1.11, "C6–H8": 1.11, "C6–H9": 1.11}, "bader_charge_e": -1.34, "bader_charges_e": {"C1": 0.01, "H2": -0.01, "H3": -0.07, "H4": -0.01, "C5": -1.19, "C6": 0.01, "H7": -0.01, "H8": -0.07, "H9": -0.01}, "work_function_eV": {"clean": 4.22, "with_it": 4.09}, "largest_move_of_a_slab_atom_Å": 0.23, "wavenumbers_cm-1": "102 119 132 253 265 271 277 403 452 866 919 970 1025 1055 1109 1333 1352 1393 1412 1421 1434 2840 2844 2896 2898 2914 2919", "poses_and_their_eV_above_it_on_the_structures_mesh": [["C to 2 Al", 0.0], ["no bond to the slab", 3.71]], "structure_Å": "C1 0.00 0.00 2.69; H2 -0.48 -0.75 3.36; H3 0.80 -0.54 2.14; H4 0.51 0.73 3.35; C5 -1.02 0.68 1.78; C6 -2.04 1.36 2.69; H7 -2.55 0.63 3.35; H8 -2.84 1.90 2.14; H9 -1.56 2.11 3.35; Al(s) -0.28 1.79 0.21; Al(s) -1.77 -0.43 0.21"}, "run_times": ["a search for a fragment's poses with the learned potential PET-MAD (93 atoms): 621 s on 16 vCPUs (Intel Xeon).", "relaxations with a learned potential, and not DFT (93 atoms): 9 s on one shared H100.", "rev-vdW-DF2 relaxation of a slab, 4 runs (84 to 93 atoms): 53 to 249 s each on 16 vCPUs (AMD EPYC, Intel Xeon).", "rev-vdW-DF2 single point on a slab, with a search for lower electronic states, 3 runs (84 to 93 atoms): 37 to 691 s each on 16 vCPUs (AMD EPYC, Intel Xeon).", "r²SCAN+rVV10 single point on a slab, with a search for lower electronic states, 2 runs (84 to 93 atoms): 130 to 205 s each on 16 vCPUs (AMD EPYC, Intel Xeon).", "optB88-vdW single point on a slab, with a search for lower electronic states, 2 runs (84 to 93 atoms): 55 to 73 s each on 16 vCPUs (AMD EPYC, Intel Xeon).", "RPBE single point on a slab, with a search for lower electronic states, 2 runs (84 to 93 atoms): 29 to 44 s each on 16 vCPUs (AMD EPYC, Intel Xeon).", "rev-vdW-DF2 force constants of an adsorbate by finite differences in the DFT code, 2 runs (93 atoms): 417 to 485 s each on 16 vCPUs (AMD EPYC, Intel Xeon)."]}